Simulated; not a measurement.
{"formula": "K2NbSi6O15", "space_group": "P-1", "property": "band gap", "method": {"name": "HSE06, without phonons or spin–orbit coupling", "program": "dft", "known_error": "In our one test on a magnet of a 4d or 5d metal HSE06's gap was about 2 eV wider than the measured one, and in 44 magnetic insulators of 3d metals it missed by 0.7 eV on average."}, "notes": ["The least direct gap is taken within one spin.", "An atomic sphere holds only a third to three quarters of a 4d or 5d ion's spin.", "Coordinates of k are in the reciprocal axes of the conventional cell.", "The remaining notes are on the crystal's structure and ground state.", "r²SCAN can choose the wrong magnetic order, or give one to a crystal that really has none."], "caution": "The crystal's structure or ground state is in some doubt; see the notes after the results.", "values": {"band_gap_eV": 2.38, "gap_type": "indirect, but nearly direct", "valence_top_at": "zone-boundary point k = (−0.5, 0.5, 0.5)", "conduction_bottom_at": "zone-boundary point k = (0.5, −0.5, 0)", "least_direct_gap_eV": 2.39, "least_direct_gap_at": "zone-boundary point k = (0.5, −0.5, 0)", "sizes_of_the_largest_moments_within_atomic_spheres_μB": {"Nb": 0.49}}, "structure": {"cell": {"a": 6.961, "b": 7.339, "c": 7.608, "alpha": 100.22, "beta": 105.14, "gamma": 112.51}, "sites": [["K", "2i", 0.2943, 0.7192, 0.8198], ["Nb", "1a", 0, 0, 0], ["Si", "2i", 0.1512, 0.8329, 0.3659], ["Si", "2i", 0.3036, 0.1894, 0.742], ["Si", "2i", 0.3198, 0.5017, 0.3179], ["O", "1h", 0.5, 0.5, 0.5], ["O", "2i", 0.1136, 0.2628, 0.6593], ["O", "2i", 0.1253, 0.275, 0.1951], ["O", "2i", 0.1901, 0.9036, 0.1874], ["O", "2i", 0.2109, 0.6434, 0.3972], ["O", "2i", 0.2776, 0.102, 0.9164], ["O", "2i", 0.2952, 0.0169, 0.5697], ["O", "2i", 0.4543, 0.6069, 0.1872]], "relaxed_in": "r²SCAN", "starting_structure": "a guess, made by putting other elements into another crystal's structure, and relaxing or resizing it with learned potentials"}, "ground_state": {"method": "r²SCAN", "program": "dft", "energy_above_hull_meV_per_atom": 0, "band_gap_eV": 0.98, "magnetic_order": "ferromagnetic", "kind_of_order_is_decided_in_this_method": false}, "notes_on_the_results": {"notes": ["Both edges belong to the majority spin.", "The remaining notes are on the crystal's structure and ground state.", "The magnetic order is undecided, since the lowest states are too close to rank with confidence."]}, "run_times": {"this_property": ["HSE06 single point with band energies (24 atoms, 3×3×3 k-mesh, bands at 7 k-points, spin-polarised): 40 s on 16 vCPUs (Intel Xeon)."]}}